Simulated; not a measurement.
{"formula": "Zr4NiRu", "space_group": "I422", "property": "Mössbauer parameters", "of": {"nucleus": "99Ru"}, "method": {"name": "r²SCAN", "program": "dft", "known_error": "In our tests its isomer shifts missed 11 measured ones by 0.06 mm/s on average, of a range of 1.9."}, "notes": ["The parameters are for atoms at rest. Velocities are for the γ ray of 89.4 keV. The coupling is eQVzz, for the excited level's tabulated quadrupole moment Q of +231 mb (Stone, IAEA, INDC(NDS)-0833, 2021).", "The isomer shift is against Ru metal, from the density at the nucleus by a straight line that is fitted to the measured shifts of 11 sites. Four of those are complex ions, which we calculated in salts of our own choice. We haven't compared this nucleus's calculated couplings with measured ones."], "values": {"sites": {"Ru": {"isomer_shift_mm_per_s": 0.37, "quadrupole_coupling_mm_per_s": -0.69, "Vzz_1e21_V_per_m2": -8.92, "asymmetry": 0, "Vzz_axis": "along c (towards a neighbouring Ni)"}}}, "structure": {"cell": {"a": 6.417, "c": 5.63}, "sites": [["Zr", "8j", 0.1727, 0.6727, 0.25], ["Ni", "2a", 0, 0, 0], ["Ru", "2b", 0, 0, 0.5]], "relaxed_in": "r²SCAN", "starting_structure": "a calculated one, made by putting other elements into a structure from the Materials Project or the Crystallography Open Database and relaxing it with the learned potential PET-OMat"}, "ground_state": {"method": "r²SCAN", "program": "dft", "energy_above_hull_meV_per_atom": 53, "magnetic_order": "none"}, "notes_on_the_results": {"notes": ["By Löwdin's projections, Ru's d orbitals hold 7.48 electrons, and dxy + dx²−y² − (dxz + dyz)/2 − dz² is +0.01, with z along the axis of Vzz. These counts move charge from anions to cations, so they compare only between sites with like neighbours, and to about 0.03 electron. A positive imbalance makes Vzz more positive, but uneven p orbitals, which aren't counted, often outweigh it."]}, "run_times": {"this_property": ["r²SCAN single point with electric field gradients (6 atoms, 15×15×15 k-mesh): 17 s on 16 vCPUs (AMD EPYC).", "r²SCAN single point with electric field gradients (6 atoms, 12×12×12 k-mesh): 32 s on 4 vCPUs (AMD EPYC).", "r²SCAN single point (6 atoms, 9×9×9 k-mesh): 23 s on 4 vCPUs (AMD EPYC).", "Together these used 8.2 vCPU-minutes."]}}